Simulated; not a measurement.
{"formula": "Lu2O3", "space_group": "Ia-3", "property": "the thermal expansion, the Grüneisen parameter, and the volume and bulk modulus when warm", "method": {"name": "quasi-harmonic phonons, starting from the crystal as relaxed in r²SCAN", "program": "The DFT code; the learned potential PET-MAD; the learned potential PET-OMat", "settings": {"functional": "r2SCAN", "axes": false}, "run_in": "r²SCAN", "by_quantity": ["bulk modulus: r²SCAN, Reuss's bound at 300 K", "Grüneisen parameter, linear thermal expansion: r²SCAN, quasi-harmonic to first order, at 300 K", "heat capacity: r²SCAN, quasi-harmonic to first order, at constant pressure, with the electrons' part, if any, at 300 K", "mean linear thermal expansion: r²SCAN, quasi-harmonic to first order"], "in_general": "Phonons at a few wavevectors are calculated with the crystal pulled and pushed, after relaxing it in the chosen functional. Grüneisen's relation gives the expansion, at the volume of 0 K. Further anharmonicity and magnetic disorder are left out. For 50 simple crystals at 300 K, PBEsol and r²SCAN were typically 5–10% off measurement, and one time in ten a quarter off (Adachi, 2009; Corruccini and Gniewek, 1961; others). The DFT code gives the forces and stresses. Our own scripts take the compliance and the phonons by finite differences, and sum over the modes. Learned potentials, on structures that they relaxed, usually guide the choice of wavevectors and swelling.", "caveats": ["Learned potentials only chose its wavevectors and screened its stability.", "This first-order formula was chosen here over the full quasi-harmonic one because it matched measured expansions better, and this crystal may have been among those compared."]}, "caution": "Some of these results are doubtful; see the notes after them.", "structure": {"cell": {"a": 10.358}, "sites": [["Lu", "8a", 0, 0, 0], ["Lu", "24d", 0.2831, 0, 0.25], ["O", "48e", 0.0975, 0.1417, 0.6299]], "relaxed_in": "r²SCAN", "starting_structure": "a published one from the Crystallography Open Database, whose coordinates are uncertain"}, "values": {"mean_linear_thermal_expansion_at_300_K_by_r²SCAN_in_10⁻⁶/K": 6.2, "mean_linear_thermal_expansion_from_300_to_1000_K_by_r²SCAN_in_10⁻⁶/K": 7.3, "mean_Grüneisen_parameter_at_300_K_by_r²SCAN": 1.24, "thermal_pressure_coefficient_at_300_K_by_r²SCAN_in_MPa/K": 2.97, "Reuss_bulk_modulus_at_300_K_by_r²SCAN_in_GPa": "158.5 (and 163.5 at 0 K without vibrations)", "heat_capacity_at_constant_pressure_at_300_K_by_r²SCAN_in_J/(K·mol_of_atoms)": 20.4, "volume_at_300_K_with_vibrations_by_r²SCAN_in_Å³_per_atom": "14.02 (and 13.89 without them)", "mean_linear_thermal_expansion_at_300_K_in_the_full_quasi-harmonic_approximation_by_r²SCAN_in_10⁻⁶/K": 6.3, "share_of_the_positive_part_of_the_expansion_at_300_K_that_modes_with_a_negative_Grüneisen_parameter_cancel_by_r²SCAN_in_%": 1}, "notes_on_the_results": {"notes": ["Thermal expansion, quasi-harmonic to first order, in the DFT code with r²SCAN. The phonons are frozen waves at one special wavevector, in a supercell of 80 atoms, with the crystal pulled and pushed by up to 0.8%. The wavevectors were chosen by the learned potentials PET-MAD and PET-OMat, which give 7.1 and 7.4 × 10⁻⁶/K for the mean coefficient, on structures that the potentials relaxed and DFT didn't. In our tests on smaller cells such a set typically missed a denser one's mean coefficient by 1%, and one time in ten by 4%.", "At 300 K the mean linear coefficient is 6.2 × 10⁻⁶/K. The mean coefficient is 2.2 at 100 K, 4.8 at 200 K, 6.8 at 400 K, 7.2 at 500 K, 7.5 at 700 K, 7.7 at 1000 K and 7.7 at 1300 K, and averages 7.3 from 300 to 1000 K. The modes and the stiffness are kept as at 0 K, so a real crystal's coefficient usually rises further when hot.", "At 300 K the coefficient is the mean Grüneisen parameter, 1.24, times the heat capacity, 2.40 J/(K cm³), over three times the bulk modulus, 160.2 GPa by Reuss's bound, all at the volume that zero-point motion gives at 0 K. The first two multiply to the thermal pressure coefficient, by which the pressure rises at fixed volume: 2.97 MPa/K. The full quasi-harmonic approximation, which lets the crystal soften as it swells and here, as a simplification, takes each frequency as a straight line in the strain, gives 6.3 × 10⁻⁶/K, and in insulators tends to overshoot.", "The lowest third of the modes, at 119 cm⁻¹ on average and with 96% of their kinetic energy on Lu, have a Grüneisen parameter of 0.82, and add 1.6 × 10⁻⁶/K to the mean coefficient. For the middle third (311 cm⁻¹ on average, 78% on O, which may mix unlike modes) those are 1.61 and 2.7, and for the highest (502 cm⁻¹, 98% on O) 1.39 and 1.8. In our test, a finer set of wavevectors typically moved such a parameter by under 0.1, but by up to 0.4, and a frequency by up to 6%. Modes with a negative Grüneisen parameter cancel 1% of what the rest adds.", "Zero-point motion changes the static crystal's volume by +0.58%, and warming to 300 K by a further +0.30%, which makes 14.02 Å³ per atom. That takes the bulk modulus from the static crystal's 163.5 GPa to 158.5. The heat capacity at 300 K is 20.2 J/(K·mol of atoms) at constant volume, and 20.4 at constant pressure.", "The calculated modes' frequencies follow, in cm⁻¹ at the volume of 0 K, with each one's Grüneisen parameter under an even pressure in brackets. At H: 3 × 77 (0.02), 2 × 77 (0.20), 84 (0.88), 3 × 85 (−0.42), 90 (0.91), 2 × 92 (0.90), 3 × 92 (0.78), 2 × 104 (0.79), 3 × 105 (0.63), 3 × 125 (1.46), 130 (1.12), 3 × 136 (1.30), 3 × 145 (1.23), 3 × 150 (1.04), 152 (0.95), 3 × 168 (1.25), 3 × 172 (1.12), 2 × 185 (1.22), 2 × 189 (1.31), 200 (1.60), 3 × 205 (1.61), 277 (1.27), 2 × 283 (1.68), 3 × 295 (1.64), 3 × 306 (1.94), 3 × 323 (1.54), 2 × 331 (1.74), 3 × 341 (1.49), 2 × 345 (1.74), 3 × 353 (1.85), 3 × 375 (1.83), 383 (1.34), 3 × 384 (1.56), 2 × 387 (1.30), 396 (2.05), 3 × 406 (1.67), 3 × 413 (1.11), 3 × 421 (1.60), 3 × 436 (0.89), 439 (1.15), 440 (1.56), 2 × 473 (1.79), 3 × 491 (1.63), 3 × 501 (1.67), 2 × 505 (1.71), 3 × 523 (0.97), 3 × 576 (1.33), 579 (1.35), 3 × 581 (1.28), 3 × 590 (1.28), 3 × 619 (1.34).", "In DFT the crystal is stable at the wavevectors that were calculated, near the volume that zero-point motion gives it, and hasn't been tested elsewhere. It is stable throughout the zone in the learned potentials PET-MAD and PET-OMat, on structures that the potentials relaxed and DFT didn't. Left out are defects, melting and other changes of phase, and any anharmonicity beyond the modes' shift with strain."], "on_the_method": {"caveats": ["The wavevectors were chosen by the learned potentials PET-MAD and PET-OMat, which give 7.1 and 7.4 × 10⁻⁶/K for the mean coefficient, on structures that the potentials relaxed and DFT didn't. In our tests on smaller cells such a set typically missed a denser one's mean coefficient by 1%, and one time in ten by 4%.", "For the middle third (311 cm⁻¹ on average, 78% on O, which may mix unlike modes) those are 1.61 and 2.7, and for the highest (502 cm⁻¹, 98% on O) 1.39 and 1.8. In our test, a finer set of wavevectors typically moved such a parameter by under 0.1, but by up to 0.4, and a frequency by up to 6%."]}}, "run_times": {"this_calculation": ["The learned potential PET-MAD, relaxation, and quasi-harmonic phonons in supercells (40-atom unit cell): 3.2 min on 16 vCPUs (AMD EPYC).", "The learned potential PET-OMat, relaxation, and quasi-harmonic phonons in supercells (40-atom unit cell): 2.2 min on 16 vCPUs (AMD EPYC).", "r²SCAN single point, 14 runs (40 atoms, 4×4×4 k-mesh): 26 to 39 s each on 4 vCPUs (AMD EPYC), summing to 7.2 min.", "r²SCAN single point, 12 runs (80 atoms, 12 k-points): 44 to 72 s each on 16 vCPUs, summing to 11 min.", "Together these used 5.0 vCPU-hours."]}}